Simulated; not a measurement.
{"formula": "Ba3LaScS6", "space_group": "R-3c", "property": "electric field gradients and quadrupole couplings", "method": {"name": "r²SCAN+rVV10", "program": "dft", "known_error": "In our tests on 74 crystals, 83 quadrupole couplings of various elements lay typically 10% from the measured ones, and within 25% four times in five, though small ones can be far off."}, "notes": ["The gradients are for atoms at rest. Vzz is the tensor's principal value of largest size. A coupling is the size of eQVzz/h, for the isotope's tabulated quadrupole moment Q (Stone, IAEA, INDC(NDS)-0833, 2021).", "The remaining notes are on the crystal's structure and ground state.", "The gap in r²SCAN+rVV10 is typically 20 to 30% too narrow, by our tests."], "structure": {"cell": {"a": 12.09, "c": 14.207}, "sites": [["Ba", "18e", 0.3749, 0, 0.25], ["La", "6a", 0, 0, 0.25], ["Sc", "6b", 0, 0, 0], ["S", "36f", 0.0241, 0.1827, 0.3899]], "relaxed_in": "r²SCAN+rVV10", "starting_structure": "a guess, made by putting other elements into another crystal's structure, and relaxing or resizing it with learned potentials"}, "values": {"sites": {"Ba": {"Vzz_1e21_V_per_m2": 5.49, "asymmetry": 0.39, "isotope": "137Ba", "quadrupole_coupling_size_MHz": 31.3, "highest_NQR_line_MHz": 16.1}, "La": {"Vzz_1e21_V_per_m2": -19.3, "asymmetry": 0.0, "isotope": "139La", "quadrupole_coupling_size_MHz": 96.0, "highest_NQR_line_MHz": 20.6}, "Sc": {"Vzz_1e21_V_per_m2": -0.78, "asymmetry": 0.0, "Vzz_axis": "along c", "isotope": "45Sc", "quadrupole_coupling_size_MHz": 4.13, "highest_NQR_line_MHz": 0.885}, "S": {"Vzz_1e21_V_per_m2": -0.99, "asymmetry": 0.67, "isotope": "33S", "quadrupole_coupling_size_MHz": 1.65, "highest_NQR_line_MHz": 0.887}}}, "ground_state": {"method": "r²SCAN+rVV10", "program": "dft", "energy_above_hull_meV_per_atom": 0, "magnetic_order": "none"}, "run_times": {"this_property": ["r²SCAN+rVV10 single point with electric field gradients (22 atoms, 80 k-points): 13 s on 16 vCPUs (AMD EPYC)."]}}